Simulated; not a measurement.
{"formula": "Cs2TeBr6", "space_group": "Fm-3m", "property": "relaxed structure and ground state", "method": {"name": "HSEsol", "program": "dft", "in_general": "The crystal is relaxed with density functional theory in a plane-wave PAW code, using HSEsol, a hybrid of PBEsol with a quarter of exact exchange at short range, with spin. DFT starts from a learned potential's guess (PET-MAD or PET-OMat) where that lies near the starting structure, and from the starting structure too where the guess goes far. A few collinear magnetic orders are tried wherever a moment survives, and the relaxation keeps the starting symmetry unless such an order lowers it. All this is at 0 K, for perfectly ordered crystals, without zero-point energy, spin–orbit coupling, a Hubbard U or long-range dispersion forces. Here r²SCAN relaxes each crystal first and searches its magnetic orders. HSEsol then relaxes it again on a coarser k-mesh, and its energy is corrected to the usual mesh by the change that r²SCAN shows between the two. In HSE06, where we tested it, that leaves an error of about 2 meV per atom in an insulator, and up to 20 in a metal. Where both functionals give a crystal no moments and a gap of over 0.15 eV, and r²SCAN shows that the coarser mesh displaces its structure, that is corrected in the same way.", "caveats": ["HSEsol keeps HSE06's screening length, which HSE06's authors chose partly by its agreement with 13 solids' measured band gaps, and this crystal may have been among them."]}, "values": {"volume_Å3_per_atom": 35.94, "density_g_per_cm3": 4.48, "formation_energy_eV_per_atom": -1.178, "band_gap_eV": 2.59, "least_direct_gap_eV": 2.87, "magnetic_order": "none"}, "structure": {"cell": {"a": 10.896}, "sites": [["Cs", "8c", 0.25, 0.25, 0.25], ["Te", "4a", 0, 0, 0], ["Br", "24e", 0.2466, 0, 0]], "relaxed_in": "HSEsol", "starting_structure": "a measured one from the Crystallography Open Database", "before_relaxation": {"space_group": "Fm-3m", "cell": {"a": 10.873}, "sites": [["Cs", "8c", 0.25, 0.25, 0.25], ["Te", "4a", 0, 0, 0], ["Br", "24e", 0.2486, 0, 0]]}}, "measured": ["Measured at an unlisted temperature: a = 10.873 Å (Zeitschrift für Naturforschung B 42, 1273, 1987; COD 7222860). The relaxed volume is 0.6% larger. In the measured cell, the relaxed fractional coordinates put every atom within 0.03 Å of its measured place."], "notes_on_the_results": {"notes": ["Relaxed Cs₂TeBr₆: space group Fm-3m, 9 atoms in the primitive cell, 35.94 Å³ per atom, 4.48 g/cm³", "Neighbours: Cs has 12 Br at 3.85 Å [CsBr₁₂ cuboctahedron]. Te has 6 Br at 2.69 Å [TeBr₆ octahedron]. Br has 1 Te at 2.69 Å and 4 Cs at 3.85 Å.", "Formation energy: −1.178 eV per atom, from bcc Cs (space group Im-3m), trigonal Te (space group P3_121) and solid Br₂ (space group Cmce).", "Magnetism: no moments.", "r²SCAN had relaxed the crystal to 37.71 Å³ per atom.", "Band gap (HSEsol): 2.59 eV, indirect, from W to L. The least direct gap is 2.87 eV, at L. On this structure r²SCAN's gap is 2.23 eV, and its least direct gap is 2.49 eV."]}, "run_times": {"this_calculation": ["r²SCAN single point, 3 runs (9 atoms): from 6 s (16 k-points) to 12 s (3×3×3 k-mesh, spin-polarised) on 4 vCPUs (Intel Xeon), summing to 27 s.", "r²SCAN relaxation, 2 runs (9 atoms): 19 s (5×5×5 k-mesh, 2 steps) and 27 s (3×3×3 k-mesh, 4 steps) on 4 vCPUs (Intel Xeon).", "HSEsol relaxation (9 atoms, 16 k-points, 5 steps): 82 s on 16 vCPUs (AMD EPYC).", "r²SCAN single point with band energies, 2 runs (9 atoms, 3×3×3 k-mesh): 11 s (bands at 13 k-points) and 13 s (bands at 22 k-points) on 4 vCPUs (Intel Xeon).", "HSEsol single point with band energies (9 atoms, 3×3×3 k-mesh, bands at 2 k-points): 23 s on 16 vCPUs (AMD EPYC).", "Together these used 34 vCPU-minutes."]}}